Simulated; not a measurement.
{"formula": "CrRh2Ir", "space_group": "Ama2", "property": "Mössbauer parameters", "of": {"nucleus": "193Ir"}, "method": {"name": "r²SCAN", "program": "dft", "known_error": "These runs use the DFT code's usual PAW data, as the ground state did."}, "notes": ["The hyperfine field rests on the calculated magnetic order, leaves out its orbital and dipolar parts, which can be as large, and isn't given as a value. It has hardly been tested at this nucleus, and may be several times off.", "Spin–orbit coupling is left out, which can move the gradients at and beside Ir. In our tests it moved some heavy elements' by next to nothing, and Bi's in Bi₂Se₃ by over half.", "The gradients are those of the magnetic state, whose order, uneven filling of the orbitals or slight distortion can give a site a gradient or an asymmetry that the structure's symmetry forbids.", "The remaining notes are on the crystal's structure and ground state.", "r²SCAN puts the magnetic metals Cr, Fe and Co too low in energy beside many of their compounds, so one that has been made can seem unstable, most of all where that element is among its competing phases.", "r²SCAN can give a metal moments that are too large, or that the real one lacks, and can choose the wrong order."], "caution": "The crystal's structure or ground state is in some doubt; see the notes after the results.", "values": {"sites": {"Ir": {"isomer_shift_mm_per_s": 0.92, "quadrupole_splitting_mm_per_s": 0.5, "Vzz_1e21_V_per_m2": 2.97, "asymmetry": 0.74, "Vzz_axis": "at 79° to its shortest bond (to Cr)", "contact_hyperfine_field_T": null}}}, "structure": {"cell": {"a": 4.299, "b": 9.343, "c": 5.406}, "sites": [["Cr", "4b", 0.25, 0.1663, 0], ["Rh", "4b", 0.25, 0.1684, 0.5002], ["Rh", "4b", 0.25, 0.4159, 0.2516], ["Ir", "4b", 0.25, 0.4157, 0.7475]], "relaxed_in": "r²SCAN", "starting_structure": "a calculated one from the Open Quantum Materials Database"}, "ground_state": {"method": "r²SCAN", "program": "dft", "energy_above_hull_meV_per_atom": 25, "magnetic_order": "antiferromagnetic"}, "notes_on_the_results": {"notes": ["The parameters are for atoms at rest. Velocities are for the γ ray of 73 keV. The splitting has the sign of eQVzz, for the ground level's tabulated quadrupole moment Q of +751 mb (Stone, IAEA, INDC(NDS)-0833, 2021).", "At Ir the calculation gives a contact hyperfine field of size 23.2 T.", "By Löwdin's projections in the DFT code, Ir's d orbitals hold 7.87 electrons, and dxy + dx²−y² − (dxz + dyz)/2 − dz² is −0.02, with z along the axis of Vzz. These counts move charge from anions to cations, so they compare only between sites with like neighbours, and to about 0.03 electron. A positive imbalance makes Vzz more positive, but uneven p orbitals, which aren't counted, often outweigh it.", "The isomer shift is against Ir metal, from the density at the nucleus by a straight line that is fitted to the measured shifts of 7 sites. So few sites make the known error itself unsure, and five of them are complex ions, which we calculated in salts of our own choice.", "The remaining notes are on the crystal's structure and ground state.", "In its magnetic order, a distortion shifts atoms by up to 0.02 Å, which is averaged out in the structure that is given."]}, "run_times": {"this_property": ["r²SCAN single point with electric field gradients (16 atoms, 1,000 k-points, spin-polarised): 3.5 min on 16 vCPUs (Intel Xeon).", "r²SCAN single point with electric field gradients on a coarser k-mesh as a check (16 atoms, 405 k-points, spin-polarised): 56 s on 16 vCPUs (Intel Xeon).", "r²SCAN single point (16 atoms, 405 k-points, spin-polarised): 94 s on 16 vCPUs (AMD EPYC).", "Together these used 96 vCPU-minutes."]}}